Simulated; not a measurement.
{"formula": "CsSrFe2Br8", "space_group": "P-1", "property": "Bader charges", "method": {"name": "r²SCAN+U+rVV10 (U = 2.5 eV on Fe), with Bader's analysis of the density", "program": "our DFT code", "known_error": "In our tests on over 100 crystals, our DFT code's and VASP's mean charges of an element differed by 0.01 e in the median, and by about 0.3 e at most, in perchlorates, where our DFT code's match a calculation with all the electrons."}, "notes": ["Sites are numbered by element in the order of the structure's list, and are given only where an element's atoms differ by 0.05 e or more.", "A Bader charge is not an oxidation state: in a salt it's usually smaller, and in an alloy it also counts how the atoms share the space.", "Our own script averages the atoms' charges, and gives any maximum of the density on a bond between two like atoms of a non-metal or metalloid to those atoms.", "The remaining notes are on the crystal's structure and ground state.", "In our tests on five chlorides and bromides, the gap in r²SCAN with a U was up to 1.5 eV too narrow.", "r²SCAN+U+rVV10 can choose the wrong magnetic order, or give one to a crystal that really has none.", "With a U, an order of the d orbitals can distort a crystal far more than it really does."], "caution": "The crystal's structure or ground state is in some doubt; see the notes after the results.", "structure": {"cell": {"a": 7.786, "b": 10.55, "c": 10.937, "alpha": 102.03, "beta": 93.01, "gamma": 91.72}, "sites": [["Cs", "1a", 0, 0, 0], ["Cs", "1f", 0.5, 0, 0.5], ["Sr", "1c", 0, 0.5, 0], ["Sr", "1h", 0.5, 0.5, 0.5], ["Fe", "2i", 0.0167, 0.7188, 0.4187], ["Fe", "2i", 0.4797, 0.272, 0.087], ["Br", "2i", 0.0025, 0.5115, 0.2878], ["Br", "2i", 0.0566, 0.901, 0.3342], ["Br", "2i", 0.2324, 0.266, 0.4625], ["Br", "2i", 0.2408, 0.2776, 0.9299], ["Br", "2i", 0.2524, 0.7266, 0.0231], ["Br", "2i", 0.2521, 0.7266, 0.57], ["Br", "2i", 0.436, 0.0871, 0.1823], ["Br", "2i", 0.4775, 0.4911, 0.2289]], "relaxed_in": "r²SCAN+U+rVV10 (U = 2.5 eV on Fe)", "starting_structure": "a calculated one from the Alexandria database"}, "values": {"mean_charges_e": {"Cs": 0.88, "Sr": 1.61, "Fe": 1.32, "Br": -0.64}, "charges_of_unlike_sites_e": {"Fe1": 1.43, "Fe2": 1.21, "Br1": -0.57, "Br2": -0.52, "Br3": -0.6, "Br4": -0.72, "Br5": -0.71, "Br6": -0.6, "Br7": -0.68, "Br8": -0.72}, "mean_basin_volumes_Å3": {"Cs": 39.6, "Sr": 20.0, "Fe": 13.5, "Br": 40.8}}, "ground_state": {"method": "r²SCAN+U+rVV10", "program": "our DFT code", "energy_above_hull_meV_per_atom": 96, "magnetic_order": "antiferromagnetic", "kind_of_order_is_decided_in_this_method": false}, "notes_on_the_results": {"notes": ["The basins leave out 6% of the cell, where the density is under 0.001 electrons per bohr³.", "The remaining notes are on the crystal's structure and ground state.", "The crystal's relaxation began in space group C2/m with 12 atoms in the primitive cell, and didn't keep that symmetry.", "The magnetic order is undecided, since the lowest states are too close to rank with confidence.", "The gap depends on the order: in r²SCAN+U+rVV10 and on the same k-points, another state, with a net moment of 9.0 μB per formula unit, has a gap that is 0.07 eV narrower.", "Against the structure on which the magnetic orders were first compared, the lowest one's relaxation strains the crystal by up to 3.9% and shifts atoms by up to 0.50 Å."]}, "run_times": {"this_property": ["Our DFT code, r²SCAN+U+rVV10 single point with Bader charges (48 atoms, 24 k-points, spin-polarised): 15 min on 16 vCPUs (Intel Xeon)."]}}